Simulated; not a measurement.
{"formula": "Ti2Pt9Sn", "space_group": "P4/mmm", "property": "plasma frequency and Fermi velocity", "method": {"name": "r²SCAN", "program": "The DFT code and BoltzTraP2 26.3.1", "known_error": "In our tests on 28 metals, its plasma frequencies missed the measured ones by 13% in the median and were mostly too high, most of all in the magnets Fe and FeSn, at 1.7 and 2.6 times the measured."}, "notes": ["BoltzTraP2 interpolated the bands from 126 irreducible k-points. The sums over the Fermi surface are at 300 K, without spin–orbit coupling. The plasma frequency is Drude's, unscreened. All electrons are taken to have one mean free path λ, which isn't calculated. Correlations that make electrons heavier are left out."], "values": {"plasma_frequency_eV": 1.88, "rms_fermi_velocity_1e5_m_per_s": 2.76, "resistivity_times_mean_free_path_1e-16_ohm_m2": 41.5, "lowest_plasma_frequency_eV": 1.67, "highest_plasma_frequency_eV": 1.98, "resistivity_times_mean_free_path_along_best_axis_1e-16_ohm_m2": 37.5, "resistivity_times_mean_free_path_along_worst_axis_1e-16_ohm_m2": 52.8}, "structure": {"cell": {"a": 3.953, "c": 11.898}, "sites": [["Ti", "2g", 0, 0, 0.3355], ["Pt", "1c", 0.5, 0.5, 0], ["Pt", "2e", 0, 0.5, 0.5], ["Pt", "2h", 0.5, 0.5, 0.3373], ["Pt", "4i", 0, 0.5, 0.177], ["Sn", "1a", 0, 0, 0]], "relaxed_in": "r²SCAN", "starting_structure": "a calculated one from the Alexandria database"}, "ground_state": {"method": "r²SCAN", "program": "dft", "energy_above_hull_meV_per_atom": 0, "magnetic_order": "none"}, "notes_on_the_results": {"notes": ["The plasma frequency is 1.98 eV in the ab plane and 1.67 along c, with a root mean square of 1.88. On their own k-mesh, these sums have 0.27 states per eV and atom at the Fermi level.", "The resistivity times λ is 37.5 × 10⁻¹⁶ Ω m² in the ab plane and 52.8 along c, with a harmonic mean of 41.5."]}, "run_times": {"this_property": ["r²SCAN single point with band energies (12 atoms, 256 k-points, bands at 56 k-points): 18 s on 4 vCPUs (AMD EPYC).", "r²SCAN single point with band energies, 2 runs (12 atoms, 256 k-points): 10 s (bands at 126 k-points) and 26 s (bands at 320 k-points) on 16 vCPUs (AMD EPYC).", "BoltzTraP2, band interpolation and Boltzmann transport, 2 runs (12 atoms, 9 bands): 3 s (56 irreducible k-points) and 4 s (126 irreducible k-points) on 4 vCPUs (AMD EPYC).", "Together these used 11 vCPU-minutes."]}}